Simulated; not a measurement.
{"formula": "KSH", "space_group": "P2_1/m", "property": "dielectric response", "method": {"name": "r²SCAN perturbation theory, at 0 K", "program": "dft", "known_error": "In our tests against measurements, in r²SCAN, electronic permittivities of main-group and closed-shell compounds were typically 4% too high (65 crystals), and static ones under 20 were 4% off (85, mostly measured at room temperature)."}, "notes": ["Harmonic stretches of bonds to H lie several per cent above the real ones.", "The indices and the reflectance, at normal incidence, hold well below the gap and above the vibrations, and the polarisability is by Clausius and Mossotti's relation. A single permittivity is a mean over directions, and the single index and the reflectance follow from the mean electronic permittivity. The principal indices are listed lowest first, and the birefringence is their spread.", "Tensors have x along a and y in the plane of a and b, and a Born tensor is that of the atom at its site's listed position, with a row for each direction of the field.", "The listed frequencies are harmonic, at Γ and transverse, with each degenerate set given once. Stability away from Γ wasn't calculated.", "The remaining notes are on the crystal's structure and ground state.", "The gap in r²SCAN is typically 20 to 30% too narrow, by our tests."], "structure": {"cell": {"a": 4.363, "b": 4.921, "c": 6.588, "beta": 100.96}, "sites": [["K", "2e", 0.2351, 0.25, 0.2622], ["H", "2e", 0.5276, 0.25, 0.8962], ["S", "2e", 0.2578, 0.25, 0.7578]], "relaxed_in": "r²SCAN", "starting_structure": "a calculated one from the Materials Project"}, "values": {"static_permittivity": 5.77, "electronic_permittivity": 2.71, "ionic_permittivity": 3.07, "refractive_index": 1.65, "principal_refractive_indices": [1.606, 1.662, 1.667], "birefringence": 0.061, "reflectance_below_the_gap": 0.06, "electronic_polarisability_Å3_per_formula_unit": 6.01, "static_permittivity_tensor": [[5.62, 0, 0.25], [0, 6.07, 0], [0.25, 0, 5.64]], "electronic_permittivity_tensor": [[2.66, 0, -0.09], [0, 2.78, 0], [-0.09, 0, 2.68]], "born_charges_e": [{"site": "K", "mean": 1.1, "tensor": [[1.09, 0, -0.02], [0, 1.11, 0], [-0.02, 0, 1.1]]}, {"site": "H", "mean": 0.05, "tensor": [[-0.01, 0, -0.08], [0, 0.13, 0], [-0.07, 0, 0.02]]}, {"site": "S", "mean": -1.14, "tensor": [[-1.08, 0, 0.1], [0, -1.24, 0], [0.09, 0, -1.12]]}], "infrared_active_frequencies_cm-1": [118, 138, 144, 289, 433, 2647], "permittivity_that_each_adds": [1.1, 1.07, 0.86, 0.02, 0.01, 0.0], "other_optical_frequencies_cm-1": [55, 69, 106, 131, 146, 151, 409, 411, 2651], "highest_polar_longitudinal_frequency_cm-1": 2647}, "ground_state": {"method": "r²SCAN", "program": "dft", "energy_above_hull_meV_per_atom": 0, "magnetic_order": "none"}, "notes_on_the_results": {"notes": ["Of the 3.07 that the ions add to the mean permittivity, 1.10 comes from the vibration at 118 cm⁻¹ (kinetic energy 53% S and 46% K), 1.07 from that at 138 cm⁻¹ (56% S and 43% K) and 0.86 from that at 144 cm⁻¹ (55% S and 45% K). The polar vibrations' mean frequency, weighted by what each adds and taken over inverse squares, is 131 cm⁻¹.", "The lowest optical vibration's kinetic energy is 54% K and 45% S, and the highest one's 97% H.", "The structure's symmetry forbids piezoelectricity."]}, "run_times": {"this_property": ["r²SCAN DFPT Γ-point phonons, permittivity and Born charges with their ground state (6 atoms, 72 k-points, further k-points of its own for the field's response): 10 s on 16 vCPUs (AMD EPYC)."]}}